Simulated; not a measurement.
{"formula": "SrCaCu2Sb2", "space_group": "P-3m1", "property": "plasma frequency and Fermi velocity", "method": {"name": "r²SCAN", "program": "The DFT code and BoltzTraP2 26.3.1", "known_error": "In our tests on 28 metals, its plasma frequencies missed the measured ones by 13% in the median and were mostly too high, most of all in the magnets Fe and FeSn, at 1.7 and 2.6 times the measured."}, "caution": "Some of these results are doubtful; see the notes after them.", "structure": {"cell": {"a": 4.473, "c": 8.546}, "sites": [["Sr", "1a", 0, 0, 0], ["Ca", "1b", 0, 0, 0.5], ["Cu", "2d", "1/3", "2/3", 0.2691], ["Sb", "2d", "1/3", "2/3", 0.7389]], "relaxed_in": "r²SCAN", "starting_structure": "a calculated one from the Open Quantum Materials Database"}, "values": {"plasma_frequency_eV": null, "rms_fermi_velocity_1e5_m_per_s": null, "resistivity_times_mean_free_path_1e-16_ohm_m2": null}, "ground_state": {"method": "r²SCAN", "program": "dft", "energy_above_hull_meV_per_atom": 0, "magnetic_order": "none"}, "notes_on_the_results": {"notes": ["BoltzTraP2 interpolated the bands from 3074 irreducible k-points. The sums over the Fermi surface are at 300 K, without spin–orbit coupling. The plasma frequency is Drude's, unscreened. All electrons are taken to have one mean free path λ, which isn't calculated. Correlations that make electrons heavier are left out. The figures below failed a check, so they are only a guide, and aren't given as values.", "The plasma frequency is 0.30 eV in the ab plane and 0.15 along c, with a root mean square of 0.26. The root-mean-square velocity is 2.45 × 10⁵ m/s. On their own k-mesh, these sums have 0.011 states per eV and atom at the Fermi level.", "The resistivity times λ is 1700 × 10⁻¹⁶ Ω m² in the ab plane and 4300 along c, with a harmonic mean of 2100. A product of over 999 isn't given as a value, since it is only rough, and the k-mesh's noise can make it far too low.", "With under 0.02 states per eV and atom at the Fermi level the sums are unsure, since the k-meshes may miss or misjudge such small pockets of carriers. The valence and conduction bands overlap by next to nothing, if at all, so the number of carriers depends strongly on the temperature.", "A plasma frequency under 0.2 eV may be mostly the k-mesh's noise.", "The remaining notes are on the crystal's structure and ground state.", "The ground state's bands, in r²SCAN, touch or overlap only slightly, and that functional can close a real gap.", "Spin–orbit coupling takes the ground state's density of states at the Fermi level from 0.02 to 0.09 per eV per atom."]}, "run_times": {"this_property": ["r²SCAN single point with band energies, 2 runs (6 atoms, 375 k-points): 11 s (bands at 69 k-points) and 19 s (bands at 192 k-points) on 4 vCPUs (AMD EPYC).", "r²SCAN single point with band energies, 8 runs (6 atoms, 375 k-points): from 12 s (bands at 415 k-points) to 27 s (bands at 1,170 k-points) on 16 vCPUs (AMD EPYC), summing to 2.4 min.", "BoltzTraP2, band interpolation and Boltzmann transport, 5 runs (6 atoms, 4 bands): from 3 s (69 irreducible k-points) to 55 s (3,074 irreducible k-points) on 4 vCPUs (Intel Xeon), summing to 73 s.", "Together these used 46 vCPU-minutes."]}}